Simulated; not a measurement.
{"formula": "Pb2MnO4", "space_group": "P-42_1c", "property": "relaxed structure and ground state", "method": {"name": "PBEsol", "program": "dft", "in_general": "The crystal is relaxed with density functional theory in a plane-wave PAW code, using PBEsol, a GGA functional, with spin. DFT starts from a learned potential's guess (PET-MAD or PET-OMat) where that lies near the starting structure, and from the starting structure too where the guess goes far. A few collinear magnetic orders are tried wherever a moment survives, and the relaxation keeps the starting symmetry unless such an order lowers it. All this is at 0 K, for perfectly ordered crystals, without zero-point energy, spin–orbit coupling, a Hubbard U or long-range dispersion forces.", "caveats": ["Spin–orbit coupling, which is left out, may narrow or close this gap. In our tests on 186 insulators with lead, pooled over methods from PBE and r²SCAN to hybrids and G₀W₀, it took 0.3 eV off the gap in the median, and up to 1.4."]}, "values": {"volume_Å3_per_atom": 14.87, "density_g_per_cm3": 8.51, "formation_energy_eV_per_atom": -1.416, "band_gap_eV": 1.34, "least_direct_gap_eV": 1.37, "magnetic_order": "antiferromagnetic", "net_spin_moment_μB_per_formula_unit": 0.0, "largest_atomic_spin_moment_μB": 2.28}, "structure": {"cell": {"a": 12.756, "c": 5.117}, "sites": [["Pb", "8e", 0.0063, 0.3306, 0.2053], ["Pb", "8e", 0.0798, 0.1219, 0.7588], ["Mn", "8e", 0.1947, 0.7719, 0.7592], ["O", "8e", 0.0597, 0.7726, 0.8974], ["O", "8e", 0.0865, 0.1846, 0.3416], ["O", "8e", 0.1429, 0.7222, 0.4329], ["O", "8e", 0.1751, 0.2587, 0.9293]], "relaxed_in": "PBEsol", "starting_structure": "a measured one from the Crystallography Open Database", "before_relaxation": {"space_group": "P-42_1c", "cell": {"a": 12.773, "c": 5.142}, "sites": [["Pb", "8e", 0.007, 0.3308, 0.2039], ["Pb", "8e", 0.0776, 0.1221, 0.7563], ["Mn", "8e", 0.1959, 0.7719, 0.7633], ["O", "8e", 0.055, 0.772, 0.928], ["O", "8e", 0.082, 0.186, 0.38], ["O", "8e", 0.138, 0.713, 0.445], ["O", "8e", 0.165, 0.251, 0.945]]}}, "measured": ["Measured at an unlisted temperature: a = 12.773 Å and c = 5.142 Å (Teichert and Müller-Buschbaum, Zeitschrift für anorganische und allgemeine Chemie, 1991; COD 2002499). The relaxed volume is 0.8% smaller. In the measured cell, the relaxed fractional coordinates put every atom within 0.21 Å of its measured place. One Pb atom's 3 nearest O in the measured crystal lie at a mean of 2.22 Å, and in the relaxed one the same atoms lie at a mean of 2.31 Å. One Mn atom's 6 nearest O in the measured crystal lie at a mean of 1.97 Å, and in the relaxed one the same atoms lie at a mean of 1.90 Å. Either the calculation or the measurement may be at fault, since published coordinates are often much less sure than the cell."], "notes_on_the_results": {"notes": ["Relaxed Pb₂MnO₄: space group P-42_1c, 56 atoms in the primitive cell, 14.87 Å³ per atom, 8.51 g/cm³", "Neighbours: Pb1 has 4 O (3 at 2.22 to 2.33 and 1 at 2.73 Å) [PbO₄, all to one side, with angles of 61 to 144°; 2 more O at 3.21 to 3.25 Å]. Pb2 has 7 O (3 at 2.28 to 2.34 and 4 at 2.70 to 3.09 Å) [1 more O at 3.44 Å]. Mn has 6 O at 1.86 to 1.93 Å [MnO₆ octahedron, angles 80 to 101°]. O1 has 1 Mn at 1.86 Å and 3 Pb (1 at 2.22, 1 at 2.34 and 1 at 2.70 Å). O2 has 1 Mn at 1.88 Å and 4 Pb (2 at 2.24 to 2.28 and 2 at 3.02 to 3.09 Å). O3 and O4 have 2 Mn at 1.90 to 1.93 Å (99 to 100° apart) and 2 Pb (1 at 2.30 to 2.33 and 1 at 2.72 to 2.73 Å). The shortest Mn–Mn distance is 2.91 Å, Pb–Mn 3.24 Å and Pb–Pb 3.60 Å.", "DFT ends in this structure both from the starting structure and from a learned potential's guess.", "Formation energy: −1.416 eV per atom, from fcc Pb (space group Fm-3m), α-Mn (space group I-43m, taken as ferrimagnetic, unlike the real metal) and O₂ molecules.", "Magnetism: antiferromagnetic, with no net moment. Spins are opposed in all of the Mn–Mn pairs at 2.91 Å. The spins form alternating (001) layers, 2.6 Å apart. The moments within atomic spheres, whose radii are about 0.4 of each atom's shortest bond and so grow with it, are Mn ±2.28, O1 ±0.03 μB.", "This is the lowest state found from 29 collinear starts. On the structure relaxed from parallel spins, rougher runs with fewer k-points give the states these energies in meV per Mn, by the share of Mn–Mn pairs that are opposed: this order (all at 2.91 Å, all at 5.94 Å and none at 6.41 Å), −14.9; all at 2.91 Å, half at 5.94 Å and half at 6.41 Å, −14.7; 3/4 at 2.91 Å, half at 5.94 Å and 3/4 at 6.41 Å, −12.7; 3/4 at 2.91 Å, 3/4 at 5.94 Å and 1/4 at 6.41 Å, −12.5; parallel, 0. With each relaxed and with the full k-points, this state lies 17.4 meV per Mn below parallel spins. The list leaves out further states, from −12.3 up.", "Band gap (PBEsol): 1.34 eV, indirect, from a point near k = (0.34, 0, 0) to a point near k = (0, 0, 0.4). The least direct gap is 1.37 eV, at a point near k = (0, 0, 0.4). Spin–orbit coupling, which is left out, may narrow or close this gap. In our tests on 186 insulators with lead, pooled over methods from PBE and r²SCAN to hybrids and G₀W₀, it took 0.3 eV off the gap in the median, and up to 1.4. Here k is in the reciprocal axes of the conventional cell."]}, "run_times": {"this_calculation": ["The learned potential PET-OMat, first guess at the structure, which DFT may not use (56 atoms): 12 s on 4 vCPUs (AMD EPYC).", "PBEsol single point, 4 runs (56 atoms): from 2.0 min (16 k-points, light settings) to 4.7 min (12 k-points, spin-polarised) on 4 vCPUs (Intel Xeon), summing to 15 min.", "PBEsol single point, 33 runs (spin-polarised): from 22 s (56 atoms, 16 k-points, light settings) to 4.2 min (112 atoms, 8 k-points, light settings) on 16 vCPUs, summing to 30 min.", "PBEsol relaxation, 4 runs (56 atoms, spin-polarised): from 48 s (12 k-points, 5 steps) to 1.7 min (12 k-points, 6 steps) on 16 vCPUs, summing to 4.8 min.", "PBEsol single point with band energies, 3 runs (56 atoms, 40 k-points, spin-polarised): from 2.6 min (bands at 51 k-points) to 3.9 min (bands at 36 k-points) on 16 vCPUs, summing to 9.4 min.", "Together these used 13 vCPU-hours."]}}